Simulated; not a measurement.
{"formula": "Pt7Cu", "space_group": "Fm-3m", "property": "optical response and colour of a metal", "method": {"name": "r²SCAN", "program": "dft", "known_error": "In our tests on 21 metals, its reflectance near 633 nm missed the measured one by 4 percentage points in the median, but by 19 to 28 in copper, TiN and AuAl₂, and in an earlier test by 38 in VN."}, "notes": ["The spectrum is that of independent particles, without local fields or spin–orbit coupling. The free electrons' damping isn't calculated, but taken as 0.1 eV. The transitions between bands are smeared by 0.1 eV, and their lifetimes, which would smooth peaks and dips, are left out.", "A reflectance is a flat surface's at normal incidence, and the colour is that of its mirror reflection in daylight. They and ε are means over polarisations. The film is free-standing and has that mean ε, and the sunlight is AM1.5G. The sphere is far smaller than the wavelength, and a value for a range is a mean over photon energy.", "The lowest plasmon is taken as the first energy at which ε₁ rises through zero with an ε₂ under 2, or under 5 if that zero is sharp."], "values": {"unscreened_plasma_energy_of_free_electrons_eV": 7.37, "lowest_plasmon_eV": null, "interband_onset_eV": null, "reflectance_percent": {"450 nm": 71, "550 nm": 76, "633 nm": 77, "650 nm": 77}, "permittivity_at_633_nm": {"ε1": -22, "ε2": 21}, "interband_ε2": {"0.5 eV": 104, "0.75 eV": 66, "1 eV": 41, "1.25 eV": 31, "1.5 eV": 26, "2 eV": 20, "3 eV": 9.4, "5 eV": 4.4}, "plasmonic_quality_−ε1/ε2_at_633_nm": 1.1, "colour_CIELAB": {"L*": 90, "a*": 0, "b*": 4, "C*": 4}, "sunlight_absorbed_by_an_opaque_piece_percent": 20, "daylight_through_a_10_nm_film_percent": 19, "absorption_of_a_small_sphere_in_water_um2_per_um3": {"400 to 700 nm": 12, "700 to 1350 nm": 2.0}, "mean_interband_ε2_from_800_to_2500_nm": 49}, "structure": {"cell": {"a": 7.806}, "sites": [["Pt", "4a", 0, 0, 0], ["Pt", "24d", 0, 0.25, 0.25], ["Cu", "4b", 0.5, 0.5, 0.5]], "relaxed_in": "r²SCAN", "starting_structure": "a measured one from the Crystallography Open Database"}, "ground_state": {"method": "r²SCAN", "program": "dft", "energy_above_hull_meV_per_atom": 0, "magnetic_order": "none"}, "notes_on_the_results": {"notes": ["The mean ε₁ first rises through zero at 6.20 eV, but with an ε₂ of 3.3 that is too damped to count as a plasmon. With such a loss a zero counts only if its width is under a fifth of its energy, and this one's is 2.79 eV. The mean ε has no plasmon up to 24 eV.", "The mean ε₂ of the transitions between bands is already over 1 at 0.3 eV, the lowest energy that is looked at, so no onset is given.", "The absorption of a small sphere of it in water has no strong, clear peak between 0.5 and 5 eV, but rises to 116 μm² per μm³ by 5 eV. The sphere's plasmon needs ε₁ near −3.5 and a small ε₂."]}, "run_times": {"this_property": ["r²SCAN single point with independent-particle optics (8 atoms, 8×8×8 k-mesh, 72 empty bands): 4.7 min on 4 vCPUs (AMD EPYC)."]}}